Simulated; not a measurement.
{"film": "amorphous In–Zn oxide (In:Zn = 1:3)", "defect": "one added H", "series": "Added H atoms in amorphous In–Zn oxide (In:Zn = 1:3), from site to site", "method": "Plane-wave PAW DFT in our DFT code, at the one k-point (¼, ¼, ¼) and at the film's own fixed lattice. r²SCAN found the structures, with the middle of a smooth cutoff at 330 eV in the searches and then at 540 eV. HSE06, DD-PBE0 and HISS are single points at those structures, at 510 eV. DD-PBE0 has 1/ε∞ = 0.252 of exact exchange, by the film's calculated ε∞, and HISS is a double range-separated hybrid. An even number of electrons was relaxed without spin, and then tested for a lower magnetic state in r²SCAN, but in the hybrids only at saddles with a narrow gap. \"HSE06, relaxed\" is no single point, but has each structure converged again in HSE06. At each charge DFT relaxed starting structures about the site, and for a full shell that stayed there a learned potential proposed more. The lowest form at the site was taken, which needn't be the lowest in the cell. Where hops were searched, it then settled, step by step, into any lower minimum that it reaches with its electrons kept, either over less than 0.2 eV or, if that minimum is no hop away, by a way no higher than its lowest hop. Values are for the settled form unless they say otherwise. H was searched throughout one sphere, of radius 3.5 Å about an O, so its forms lie at different places. At +1 it's a hydroxyl. At −1 it was searched as H⁻ on metal, and separately as a hydroxyl beside two electrons that metals trap within 4.2 Å of the H, and a level takes the lower of those in each method unless it says otherwise. That second search mostly began by drawing two metals together as the O between them made way. It had no learned potential, hops or settling, so how fast its form arises is unknown, and charge 0 wasn't started from it. A hop moves an O or H by over 1.5 Å to another site, or changes what an H is bonded to. It keeps any trapped electrons at every minimum and saddle on its way, and in r²SCAN has a barrier back of at least 0.15 eV. Its barrier is r²SCAN's highest saddle over the start, with no zero-point energy or correction for images. Where it has several, those within 0.1 eV of that one were tested too, and some lower ones, as where its prefactor is large. Its rate adds the waiting time over any of them that lengthens the wait by a quarter or more in some method. An untested one may still be the slowest. A rate is along that one way, and counts no time in any minimum but the start. A hop's end may fall further. A single hop may be undone, so these aren't the activation energies of diffusion. Climbing-image nudged elastic bands (NEBs) ran towards the likeliest neighbouring minima. A saddle was sought at each hump, and any that converged was relaxed down both sides, until saddles, or NEBs with no hump, joined the two ends, or a few rounds had run. The lowest hops found are given, with each sort of end in turn. Rates are from harmonic transition-state theory with quantum modes and no thermal expansion, times Skodje and Truhlar's tunnelling factor for a parabolic barrier. A prefactor is one saddle's rate divided by exp(−barrier/kT), so it includes the zero-point energy, which the barrier leaves out. Every method's rate has r²SCAN's prefactor, in which any other mode within 15 cm⁻¹ of zero counts as 15. The modes are the whole cell's, at the lower cutoff. Structures and charges are r²SCAN's. In, Ga and Zn count as bonded to O within 2.65, 2.35 and 2.5 Å, and to H within 2.45, 2.2 and 2.25. A bond to O is broken or made if it passes that by 0.15 Å on both sides. Coordinates are in Å from the O, the vacant site, the H or the middle of two H.", "film's_making": "The film is modelled by 7 cubic, periodic and stoichiometric cells of 153 atoms, with no surface and no hydrogen of their own. A learned potential cooled each from a melt, at 30 K/ps from 1,900 to 700 K, at no pressure. Most compositions were cooled more slowly, but those like this one then tend to crystallise. 3 more of this film's cells were dropped for beginning to crystallise. r²SCAN relaxed the cells to zero pressure, though a cube keeps a shear stress of about 1 GPa, and aged them: it put a vacancy (neutral, and +2) or a proton at each O, or a hydride beside each metal atom, relaxed, undid that and relaxed again, and kept any form that was over 0.04 eV lower with no O–O or metal–metal bond. A wider search can still find lower ones. A sputtered or ALD film isn't made so, and its structure may differ.", "known_errors": "At 34 sites r²SCAN's search was repeated with twice the effort and another seed. Of their 50 lowest barriers, 37 stayed within 0.05 eV. The rest moved by a median of 24%, and three several-fold, mostly as the defect began in another form. At the full cutoff and with opposite finite differences, 12 hops' r²SCAN prefactors moved by 0.08 of a decade (root mean square; 20%), but the harmonic approximation itself wasn't tested. Converged again in cells eight times as large, in r²SCAN at the lower cutoff, 61 barriers moved by 0.10 eV (root mean square; 12% of their mean), and most where the defect rearranges the film widely. Nine more had saddles whose filled level lay over r²SCAN's conduction edge or within 0.3 eV of it, and at least four of those ionised. Even with their electrons kept at the defect, the nine fell by 25% on average (17% in HSE06 at those structures), and two by over 75%. At the same structures, 31 r²SCAN barriers differed in VASP by 0.05 eV (root mean square; 6%). Against the RPA at the same structures, 36 barriers of defects with H were on average 12% lower in r²SCAN, and 7 to 8% in HSE06 and DD-PBE0, while HISS's scattered by 12%. For 24 of bare vacancies, the root mean square difference was 5% in HSE06 and DD-PBE0, 10% in r²SCAN and 14% in HISS. ", "lab_check": "We found no measurement of single hops in a film, or of H⁻'s, so only H⁺'s long-range diffusion was tested. For H⁺ in crystalline In₂O₃, HSE06's diffusivity at 450 °C was 6 times the measured one, within our bar of 30 times, but its activation energy was 44% (0.21 eV) too high, which misses our bar of 25%. In amorphous InGaZnO₄, HSE06's diffusivity (a geometric mean of eight cells) was off from four measured ones by a factor of 12 (from the logarithms' root mean square), within the bar of 30, being about 12 times too low at 100 °C and 19 times too high at 400. Its activation energy was 54% (0.44 eV) over the slope through those four, which misses the bar of 25%, and the other methods' were 46 to 68% over. The search was widened after the first comparison, in which HSE06 had a factor of 14 and 61%. The four are from one study, by way of a later paper's figure, of films rich in H whose ratio we took to be 1:1:1, and don't lie on one line: deuterium's slope up to 200 °C is 0.89 eV, and H's from 300 °C is 1.29. In crystalline ZnO, where we set no bar as measured slopes disagree, HSE06's diffusivity at 300 °C was about 85 times two measured ones, which traps may lower. Models of films' anneals and transistors' drift that were built on like calculations have missed their tests against measurements.", "cell": {"atoms": "In18 Zn54 O81", "side_Å": 12.4, "film's_density_g/cm³": 6.03}, "site": "cell 5, site 112, an O that was chosen at random, apart from its cell's others, but its defect then led to a lower form of the cell, in which it needn't be a typical one", "charges": [{"charge": "+1", "start": {"hydrogen_is": "a hydroxyl", "hydrogen": [{"nearest_O_Å": 0.986, "next_O_Å": 1.91, "between_those_O_Å": 2.8, "nearest_O's_metals": "Zn at 2.09 Å (4 O), In at 2.19 Å (6 O), In at 2.34 Å (6 O)", "Bader_charge_e": 0.6}]}, "search": "20 relaxations at neighbouring places, 23 NEBs and 28 saddles", "hops": [{"hop": "the proton moves to another O", "saddles_on_the_way": 1, "H_moves_Å": [1.32], "film's_change": {"furthest_move": "O by 0.71 Å", "move_over_0.5_Å": "1 O", "bonds_broken": "1 Zn–O", "bonds_made": "1 Zn–O"}, "saddle": {"its_unstable_mode_moves_most": "H", "hydrogen": [{"nearest_O_Å": 1.23, "next_O_Å": 1.26, "between_those_O_Å": 2.47, "nearest_O's_metals": "Zn at 1.96 Å (4 O), Zn at 1.99 Å (4 O), Zn at 2.03 Å (4 O)", "Bader_charge_e": 0.61}], "atoms_within_3.5_Å_of_the_moving_H_xyz": "H 0.00 0.00 0.00; O 0.44 1.10 -0.33; O -0.71 -0.95 0.40; Zn 0.41 1.71 1.53; Zn -2.41 0.11 0.16; Zn 0.59 -0.88 -2.20; Zn -0.88 1.93 -1.57; O 1.08 0.21 2.50; In 0.02 -1.65 2.32; O 2.28 -1.23 -1.28; O -0.85 0.36 -2.78; Zn 2.19 2.09 -0.54; In -1.69 -2.84 -0.59; O -2.70 1.86 -0.85; O -0.35 -2.60 -2.26; O -3.03 -1.31 -1.07", "imaginary_wavenumber_cm⁻¹": 1097}, "end": {"hydrogen_is": "a hydroxyl", "hydrogen": [{"nearest_O_Å": 0.975, "next_O_Å": 2.28, "between_those_O_Å": 2.99, "nearest_O's_metals": "Zn at 1.99 Å (4 O), Zn at 2.03 Å (4 O), Zn at 2.03 Å (5 O)", "Bader_charge_e": 0.6}]}, "end_over_the_start_eV": {"r²SCAN": -0.08, "HSE06": -0.04, "DD-PBE0": -0.04, "HISS": -0.04, "HSE06, relaxed": -0.06}, "barrier_eV": {"r²SCAN": 0.27, "HSE06": 0.3, "DD-PBE0": 0.31, "HISS": 0.38, "HSE06, relaxed": 0.3}, "barrier's_range_across_methods": {"eV": 0.11, "percent_of_their_mean": 34}, "zero-point_change_eV": -0.14, "rates": {"100 °C": {"prefactor_THz": 1000.0, "log10_of_the_rate_per_second": {"r²SCAN": 11.3, "HSE06": 10.9, "DD-PBE0": 10.9, "HISS": 9.9, "HSE06, relaxed": 10.9}, "range_in_decades": 1.5, "H's_rate_over_D's": 5.2}, "250 °C": {"prefactor_THz": 250.0, "log10_of_the_rate_per_second": {"r²SCAN": 11.8, "HSE06": 11.5, "DD-PBE0": 11.4, "HISS": 10.7, "HSE06, relaxed": 11.5}, "range_in_decades": 1.0, "H's_rate_over_D's": 3.2}, "400 °C": {"prefactor_THz": 130.0, "log10_of_the_rate_per_second": {"r²SCAN": 12.1, "HSE06": 11.8, "DD-PBE0": 11.8, "HISS": 11.3, "HSE06, relaxed": 11.8}, "range_in_decades": 0.8, "H's_rate_over_D's": 2.5}}}, {"hop": "the proton moves to another O", "saddles_on_the_way": 2, "H_moves_Å": [2.66], "film's_change": {"furthest_move": "Zn by 0.87 Å", "move_over_0.5_Å": "2 Zn", "bonds_broken": "2 Zn–O", "bonds_made": "3 Zn–O"}, "saddle": {"its_unstable_mode_moves_most": "H", "hydrogen": [{"nearest_O_Å": 1.243, "next_O_Å": 1.28, "between_those_O_Å": 2.51, "nearest_O's_metals": "Zn at 1.92 Å (3 O), Zn at 1.98 Å (4 O), Zn at 2.13 Å (4 O)", "Bader_charge_e": 0.61}], "atoms_within_3.5_Å_of_the_moving_H_xyz": "H 0.00 0.00 0.00; O 1.07 -0.07 -0.64; O -1.16 -0.17 0.52; Zn -0.14 0.12 -2.20; Zn 1.82 -1.69 0.04; O -0.15 2.52 -0.29; In -0.53 -0.69 2.51; O -1.02 -1.62 -2.18; O 1.10 -1.97 1.82; O 0.45 1.23 2.64; Zn -2.76 1.10 0.23; In -2.28 -1.88 -0.43; Zn -0.29 2.62 1.57; Zn 2.82 1.06 -1.07; O -1.47 1.46 -2.72; Zn 2.32 1.22 2.24", "imaginary_wavenumber_cm⁻¹": 1241}, "end": {"hydrogen_is": "a hydroxyl", "hydrogen": [{"nearest_O_Å": 0.977, "next_O_Å": 1.9, "between_those_O_Å": 2.85, "nearest_O's_metals": "Zn at 1.96 Å (4 O), Zn at 2.01 Å (5 O), Zn at 2.17 Å (5 O)", "Bader_charge_e": 0.59}]}, "end_over_the_start_eV": {"r²SCAN": 0.03, "HSE06": 0.01, "DD-PBE0": 0.02, "HISS": 0.06, "HSE06, relaxed": 0.01}, "barrier_eV": {"r²SCAN": 0.85, "HSE06": 0.91, "DD-PBE0": 0.91, "HISS": 0.98, "HSE06, relaxed": 0.9}, "barrier's_range_across_methods": {"eV": 0.13, "percent_of_their_mean": 15}, "zero-point_change_eV": -0.14, "rates": {"100 °C": {"prefactor_THz": 21000.0, "log10_of_the_rate_per_second": {"r²SCAN": 4.9, "HSE06": 4.1, "DD-PBE0": 4.0, "HISS": 3.0, "HSE06, relaxed": 4.1}, "range_in_decades": 1.8, "H's_rate_over_D's": 7.2}, "250 °C": {"prefactor_THz": 3900.0, "log10_of_the_rate_per_second": {"r²SCAN": 7.4, "HSE06": 6.9, "DD-PBE0": 6.8, "HISS": 6.1, "HSE06, relaxed": 6.9}, "range_in_decades": 1.3, "H's_rate_over_D's": 3.5}, "400 °C": {"prefactor_THz": 1900.0, "log10_of_the_rate_per_second": {"r²SCAN": 8.9, "HSE06": 8.5, "DD-PBE0": 8.5, "HISS": 7.9, "HSE06, relaxed": 8.5}, "range_in_decades": 1.0, "H's_rate_over_D's": 2.6}}, "notes": ["Its prefactor is unusually large, as the modes are much softer at the saddle. The harmonic rate may be too high, or another of its saddles may limit it."]}, {"hop": "the proton moves to another O", "saddles_on_the_way": 2, "H_moves_Å": [3.02], "film's_change": {"furthest_move": "O by 0.67 Å", "move_over_0.5_Å": "1 O and 1 Zn", "bonds_broken": "1 Zn–O"}, "saddle": {"its_unstable_mode_moves_most": "H", "hydrogen": [{"nearest_O_Å": 1.224, "next_O_Å": 1.23, "between_those_O_Å": 2.41, "nearest_O's_metals": "Zn at 1.91 Å (4 O), Zn at 1.93 Å (4 O), In at 2.32 Å (6 O)", "Bader_charge_e": 0.59}], "atoms_within_3.5_Å_of_the_moving_H_xyz": "H 0.00 0.00 0.00; O -0.87 -0.87 -0.01; O 0.94 0.69 -0.40; In 0.44 -0.87 -1.92; Zn -2.30 0.27 0.53; Zn -0.29 2.11 -1.12; In 2.18 0.28 1.26; Zn -0.55 -2.00 1.53; O -0.90 0.68 -2.35; O -1.62 2.13 0.27; O 1.33 -1.57 1.78; O 0.77 1.42 2.59; Zn -0.75 2.36 1.94; O 1.83 -2.46 -1.36", "imaginary_wavenumber_cm⁻¹": 906}, "end": {"hydrogen_is": "a hydroxyl", "hydrogen": [{"nearest_O_Å": 0.988, "next_O_Å": 1.83, "between_those_O_Å": 2.72, "nearest_O's_metals": "Zn at 1.94 Å (4 O), Zn at 1.98 Å (4 O), In at 2.44 Å (6 O)", "Bader_charge_e": 0.58}]}, "end_over_the_start_eV": {"r²SCAN": 0.79, "HSE06": 0.77, "DD-PBE0": 0.77, "HISS": 0.77, "HSE06, relaxed": 0.76}, "barrier_eV": {"r²SCAN": 0.97, "HSE06": 0.97, "DD-PBE0": 0.98, "HISS": 1.01, "HSE06, relaxed": 0.96}, "barrier's_range_across_methods": {"eV": 0.05, "percent_of_their_mean": 5}, "zero-point_change_eV": -0.09, "rates": {"100 °C": {"prefactor_THz": 220.0, "log10_of_the_rate_per_second": {"r²SCAN": 1.3, "HSE06": 1.2, "DD-PBE0": 1.1, "HISS": 0.7, "HSE06, relaxed": 1.4}, "range_in_decades": 0.7, "H's_rate_over_D's": 3.8}, "250 °C": {"prefactor_THz": 83.0, "log10_of_the_rate_per_second": {"r²SCAN": 4.6, "HSE06": 4.6, "DD-PBE0": 4.5, "HISS": 4.2, "HSE06, relaxed": 4.7}, "range_in_decades": 0.5, "H's_rate_over_D's": 2.7}, "400 °C": {"prefactor_THz": 50.0, "log10_of_the_rate_per_second": {"r²SCAN": 6.5, "HSE06": 6.4, "DD-PBE0": 6.4, "HISS": 6.1, "HSE06, relaxed": 6.5}, "range_in_decades": 0.4, "H's_rate_over_D's": 2.2}}}]}, {"charge": "−1", "start": {"hydrogen_is": "H on metal", "hydrogen": [{"nearest_O_Å": 2.365, "its_metals": "Zn at 1.62 Å (3 O), Zn at 1.66 Å (3 O), Zn at 2.02 Å (4 O)", "Bader_charge_e": -0.44}]}, "search": "22 relaxations at neighbouring places, 14 NEBs and 23 saddles", "ionising": "It can give electrons to the conduction band, as it becomes a hydroxyl. In r²SCAN the lowest such way found has its top 0.65 eV over the start. That is only an upper bound, and has no rate, since the band lies well over its true edge at this k-point.", "hops": [{"hop": "H moves among the metals", "saddles_on_the_way": 2, "H_moves_Å": [3.87], "film's_change": {"furthest_move": "O by 0.70 Å", "move_over_0.5_Å": "2 O", "bonds_broken": "1 Zn–O", "bonds_made": "2 Zn–O"}, "saddle": {"its_unstable_mode_moves_most": "H", "hydrogen": [{"nearest_O_Å": 2.411, "its_metals": "Zn at 1.70 Å (4 O), Zn at 1.82 Å (4 O)", "Bader_charge_e": -0.47}], "atoms_within_3.5_Å_of_the_moving_H_xyz": "H 0.00 0.00 0.00; Zn 0.20 0.50 -1.61; Zn 0.43 -0.05 1.77; O -1.60 0.59 1.70; O 2.04 -1.16 1.13; O 0.72 -1.45 -2.05; In -2.35 -1.12 0.74; Zn 2.18 -1.53 -0.82; O -0.90 2.21 -1.50; Zn 1.90 2.15 0.57; In -2.34 1.91 0.08; Zn -0.20 -2.85 -1.09; O 1.03 1.83 2.24; O 2.22 1.03 -2.02; O -1.50 -2.95 0.31; O -0.11 -1.64 2.96; O -3.32 -0.04 -0.73; O -1.16 0.04 -3.21", "imaginary_wavenumber_cm⁻¹": 96}, "end": {"hydrogen_is": "H on metal", "hydrogen": [{"nearest_O_Å": 2.399, "its_metals": "Zn at 1.72 Å (4 O), In at 1.92 Å (4 O), Zn at 2.16 Å (4 O)", "Bader_charge_e": -0.42}]}, "end_over_the_start_eV": {"r²SCAN": -0.04, "HSE06": 0.05, "DD-PBE0": 0.06, "HISS": 0.23, "HSE06, relaxed": 0.04}, "barrier_eV": {"r²SCAN": 0.5, "HSE06": 0.6, "DD-PBE0": 0.61, "HISS": 0.87, "HSE06, relaxed": 0.62}, "barrier's_range_across_methods": {"eV": 0.37, "percent_of_their_mean": 58}, "zero-point_change_eV": -0.13, "other_saddles_that_slow_it": [{"over_r²SCAN's_highest_eV": {"r²SCAN": -0.03, "HSE06": -0.07, "DD-PBE0": -0.06, "HISS": -0.1}, "imaginary_wavenumber_cm⁻¹": 53, "zero-point_change_eV": -0.13, "prefactor_THz": {"100 °C": 290.0, "250 °C": 140.0, "400 °C": 98.0}}], "rates": {"100 °C": {"prefactor_THz": 240.0, "log10_of_the_rate_per_second": {"r²SCAN": 7.5, "HSE06": 6.2, "DD-PBE0": 6.1, "HISS": 2.6, "HSE06, relaxed": 6.0}, "range_in_decades": 4.8, "H's_rate_over_D's": 1.6}, "250 °C": {"prefactor_THz": 120.0, "log10_of_the_rate_per_second": {"r²SCAN": 9.1, "HSE06": 8.2, "DD-PBE0": 8.1, "HISS": 5.7, "HSE06, relaxed": 8.1}, "range_in_decades": 3.4, "H's_rate_over_D's": 1.4}, "400 °C": {"prefactor_THz": 86.0, "log10_of_the_rate_per_second": {"r²SCAN": 10.0, "HSE06": 9.3, "DD-PBE0": 9.3, "HISS": 7.4, "HSE06, relaxed": 9.2}, "range_in_decades": 2.6, "H's_rate_over_D's": 1.3}}, "notes": ["Its rates, and H's over D's (in r²SCAN), count the other saddle given too, while the barrier and the prefactor beside them are those of r²SCAN's highest alone. A height over it is from single points at both saddles, as the search left them, with spin tested only at a narrow gap. Relaxed HSE06 takes HSE06's."]}]}], "note_on_the_runs": "A run of rough relaxations has up to four, with the time of all and the steps of the longest.", "run_times": ["rough r²SCAN relaxations of a search, in our DFT code, 28 runs (154 atoms): 130 to 496 s each on 8 vCPUs (AMD EPYC).", "rough r²SCAN bands, with their saddles and descents, in our DFT code, 105 runs (154 atoms): 77 to 1,674 s each on 8 vCPUs (AMD EPYC, Intel Xeon).", "r²SCAN saddle search and single point, in our DFT code, 5 runs (154 atoms): 198 to 345 s each on 8 vCPUs (AMD EPYC, Intel Xeon).", "single points in HSE06, DD-PBE0, HISS, with the search for lower states, in our DFT code, 6 runs (154 atoms): 33 to 53 s each on one H200.", "HSE06 saddle search and single point, in our DFT code, 3 runs (154 atoms): 22 to 26 s each on one H200.", "r²SCAN relaxation and single point, in our DFT code, 4 runs (154 atoms): 172 to 316 s each on 8 vCPUs (AMD EPYC, Intel Xeon).", "HSE06 relaxation and single point, in our DFT code, 3 runs (154 atoms): 18 to 24 s each on one H200.", "the whole cell's rough r²SCAN force constants, by finite differences, in our DFT code, 4 runs (154 atoms): 127 to 148 s each on one H200.", "single points in HSE06, DD-PBE0, HISS, with the search for lower states, in our DFT code, 2 runs (154 atoms): 37 s each on one H100.", "HSE06 saddle search and single point, in our DFT code (154 atoms): 35 s on one H100.", "HSE06 relaxation and single point, in our DFT code (154 atoms): 37 s on one H100.", "the whole cell's rough r²SCAN force constants, by finite differences, in our DFT code, 3 runs (154 atoms): 141 to 178 s each on one H100.", "single points in r²SCAN, HSE06, DD-PBE0, HISS, with the search for lower states, in our DFT code, 2 runs (154 atoms): 41 s each on one H100."]}